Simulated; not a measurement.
{"formula": "CuPdF4", "space_group": "P2_1/c", "property": "orbital make-up of the electronic states", "method": {"name": "r²SCAN+U (U = 3 eV on Cu), with Löwdin's projections of the states", "program": "our DFT code", "known_error": "In our tests on eleven compounds of Cr to Ni, VASP's U, which acts on other orbitals than our DFT code's, gave the d states 1 to 9 points more of the valence edge, in one made the lowest empty state another band's, and moved the d states' centre up by up to 0.4 eV and the anion's p down by up to 0.6 in the five where those were compared, while another choice of orbitals often changes a share by 10 to 60% of itself."}, "notes": ["Our DFT code projects the states on free atoms' orbitals, made orthogonal by Löwdin's method, and our own script averages over energy, so counts and shares are approximate.", "A shell's centre is the mean energy of the middle 80% of its filled states, over all its element's atoms, and its marks are the means around their 10% and 90% points. Its count includes its share of the bonds, so a formally empty shell has one too.", "What a shell has below the lowest energy that is counted, as in the 2s bands of N, O and F, is left out, so its count can be short.", "Energies are from the valence-band top, and states are counted down to −12 eV. A shell may have gaps between its marks, so its centre is a mean and needn't be a level. Weight in a distant band can pull a mark far out, and the centre too.", "The U lowers the filled states of the shell that it acts on and raises the empty ones, so these figures depend on its size.", "The shares of the highest filled and the lowest empty state are means over any states that are degenerate with them. Those within 0.3 eV can differ, since a flatter band nearby can outweigh that state.", "The rest of the states lies in shells that aren't named, such as most elements' outer s, or in no orbital, as between the atoms. Most metals' empty p shells aren't projected on, so their neighbours' counts and shares take in part of that weight.", "The remaining notes are on the crystal's structure and ground state.", "In our tests on five chlorides and bromides, the gap in r²SCAN with a U was up to 1.5 eV too narrow. We have tested no fluoride, whose gap may be several eV too narrow.", "r²SCAN+U can choose the wrong magnetic order, or give one to a crystal that really has none.", "Where Cu is beyond divalent, the gap and the moments can be false: r²SCAN with a U gave both to LaCuO₃, whose films are paramagnetic metals (Wang et al., arXiv:2504.07369, 2025)."], "caution": "The crystal's structure or ground state is in some doubt; see the notes after the results.", "values": {"filled_shells": {"Cu 3d": {"electrons_per_atom": 9.1, "centre_eV": -4.39, "lower_mark_eV": -6.9, "upper_mark_eV": -2.9}, "Pd 4d": {"electrons_per_atom": 8.4, "centre_eV": -1.47, "lower_mark_eV": -5.9, "upper_mark_eV": -0.2}, "F 2p": {"electrons_per_atom": 5.6, "centre_eV": -4.95, "lower_mark_eV": -6.9, "upper_mark_eV": -2.7}}, "shares_within_0.3_eV_of_the_valence_band_top_percent": {"Pd 4d": 79, "F 2p": 14, "Cu 3d": 1, "the rest": 7}, "shares_within_0.3_eV_of_the_conduction_band_bottom_percent": {"Cu 3d": 46, "Pd 4d": 29, "F 2p": 20, "the rest": 5}, "shares_of_the_highest_filled_state_percent": {"Pd 4d": 70, "F 2p": 21, "Cu 3d": 1, "the rest": 8}, "shares_of_the_lowest_empty_state_percent": {"Cu 3d": 44, "Pd 4d": 34, "F 2p": 17, "the rest": 5}, "other_spins_edge_below_the_valence_band_top_eV": 0.03, "other_spins_edge_above_the_conduction_band_bottom_eV": 0.47, "top_and_bottom_have_opposite_spins": true}, "structure": {"cell": {"a": 5.32, "b": 4.408, "c": 6.897, "beta": 105.41}, "sites": [["Cu", "2a", 0, 0, 0], ["Pd", "2d", 0.5, 0, 0.5], ["F", "4e", 0.1465, 0.1791, 0.3741], ["F", "4e", 0.3356, 0.6604, 0.606]], "relaxed_in": "r²SCAN+U (U = 3 eV on Cu)", "starting_structure": "a calculated one from the Open Quantum Materials Database"}, "ground_state": {"method": "r²SCAN+U", "program": "our DFT code", "energy_above_hull_meV_per_atom": 67, "magnetic_order": "ferromagnetic", "kind_of_order_is_decided_in_this_method": false}, "notes_on_the_results": {"notes": ["The remaining notes are on the crystal's structure and ground state.", "The magnetic order is undecided, since the lowest states are too close to rank with confidence.", "The gap depends on the order: in r²SCAN+U and on the same k-points, another state, with opposed spins and no net moment, has a gap that is 0.22 eV wider.", "The electrons with a U may settle in several states, and this is the lowest that a search found in this cell."]}, "run_times": {"this_property": ["Our DFT code, r²SCAN+U single point with density of states (12 atoms, 210 k-points, 1,287-point k-mesh for the density of states, spin-polarised): 50 s on 16 vCPUs (AMD EPYC)."]}}